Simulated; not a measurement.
{"formula": "TlCu2O2(SeO4)2", "space_group": "C2/m", "property": "Bader charges", "method": {"name": "r²SCAN, with Bader's analysis of the density", "program": "our DFT code", "known_error": "In our tests on over 100 crystals, our DFT code's and VASP's mean charges of an element differed by 0.01 e in the median, and by about 0.3 e at most, in perchlorates, where our DFT code's match a calculation with all the electrons."}, "notes": ["Sites are numbered by element in the order of the structure's list, and are given only where an element's atoms differ by 0.05 e or more.", "A Bader charge is not an oxidation state: in a salt it's usually smaller, and in an alloy it also counts how the atoms share the space.", "Our own script averages the atoms' charges, and gives any maximum of the density on a bond between two like atoms of a non-metal or metalloid to those atoms.", "Electrons between the atoms, as in an electride, count as an atom's unless the density has a maximum there.", "The values leave out spin–orbit coupling.", "The remaining notes are on the crystal's structure and ground state.", "r²SCAN binds monovalent Cu in oxides too weakly against divalent Cu and the metal, by about 0.1 eV for each Cu atom in our test against measurement. So it makes Cu₂O unstable against CuO and Cu, though the real one is stable.", "Without a U, r²SCAN can turn an insulating oxide or halide with moments into a metal.", "r²SCAN can give a metal moments that are too large, or that the real one lacks, and can choose the wrong order."], "caution": "The crystal's structure or ground state is in some doubt; see the notes after the results.", "values": {"mean_charges_e": {"Tl": 0.9, "Cu": 1.43, "Se": 2.92, "O": -0.96}, "charges_of_unlike_sites_e": {"O1": -0.66, "O2": -1.11, "O3": -1.03, "O4": -1.0}, "mean_basin_volumes_Å3": {"Tl": 29.5, "Cu": 8.3, "Se": 8.6, "O": 15.7}}, "structure": {"cell": {"a": 9.492, "b": 6.047, "c": 8.81, "beta": 117.59}, "sites": [["Tl", "2a", 0, 0, 0], ["Cu", "4f", 0.25, 0.25, 0.5], ["Se", "4i", 0.4427, 0, 0.2431], ["O", "4i", 0.1808, 0, 0.5487], ["O", "4i", 0.3353, 0, 0.3437], ["O", "4i", 0.3386, 0, 0.0376], ["O", "8j", 0.0592, 0.2717, 0.2964]], "relaxed_in": "r²SCAN", "starting_structure": "a calculated one from the Materials Project"}, "ground_state": {"method": "r²SCAN", "program": "our DFT code", "energy_above_hull_meV_per_atom": 143, "magnetic_order": "ferromagnetic", "kind_of_order_is_decided_in_this_method": false}, "notes_on_the_results": {"notes": ["The remaining notes are on the crystal's structure and ground state.", "The magnetic order is undecided, since the lowest states are too close to rank with confidence."]}, "run_times": {"this_property": ["Our DFT code, r²SCAN single point with Bader charges (15 atoms, 480 k-points, spin-polarised): 95 s on 16 vCPUs (AMD EPYC)."]}}